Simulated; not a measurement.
{"formula": "Cs5IBr4", "space_group": "I4/mmm", "property": "relaxed structure and formation energy", "method": {"name": "r²SCAN+rVV10", "program": "dft"}, "notes": ["A learned potential took the relaxation's first steps, and DFT finished it. No distortion of lower symmetry was looked for, except any that an order of spins or orbitals brings, so the crystal may be unstable against one.", "The values with spin–orbit coupling rest on a further run, with no atom moved. All the others leave it out.", "The hull is built from a list of measured and predicted phases of these elements, in the same method. Most of those were relaxed by a learned potential and then loosely by DFT, which in a few left the potential's cell as it was.", "A label such as Cs1 counts that element's sites, in the structure's order.", "The formation energy is relative to bcc Cs, solid I₂ and solid Br₂.", "The gap of a halide in r²SCAN+rVV10 is typically 25 to 35% too narrow, by our tests.", "With spin–orbit coupling a gap in r²SCAN+rVV10 is usually too narrow, so it needn't be nearer the real one than the gap without."], "values": {"formation_energy_eV_per_atom": -1.957, "energy_above_hull_meV_per_atom": 51, "cohesive_energy_eV_per_atom": 3.08, "band_gap_eV": 4.37, "gap_is_direct": true, "least_direct_gap_eV": 4.37, "density_g_per_cm3": 3.75, "volume_Å3_per_atom": 49.15, "magnetic_order": "none", "formation_energy_with_spin_orbit_eV_per_atom": -1.953, "band_gap_with_spin_orbit_eV": 4.05, "least_direct_gap_with_spin_orbit_eV": 4.05, "dimensions_of_bonding": 3, "is_polar": false, "nearest_neighbours_Å": {"Cs–Br": 3.58, "Cs–I": 3.67}, "neighbours": {"Cs1": "4 I at 3.67 Å and 2 Br at 3.69 Å [CsI₄Br₂ octahedron]", "Cs2": "6 Br (1 at 3.60, 1 at 3.63 and 4 at 3.67 Å) [CsBr₆ octahedron]", "Cs3": "5 Br (1 at 3.58 and 4 at 3.67 Å) and 1 I at 3.78 Å [CsBr₅I octahedron]", "I": "6 Cs (4 at 3.67 and 2 at 3.78 Å)", "Br1": "6 Cs (1 at 3.63, 4 at 3.67 and 1 at 3.69 Å)", "Br2": "6 Cs (1 at 3.58, 1 at 3.60 and 4 at 3.67 Å)"}, "lowest_mixture_of_other_formulas": [{"formula": "CsBr", "space_group": "Pm-3m", "share_of_atoms": 0.8, "formation_energy_eV_per_atom": -2.06, "structure_is_from": "the Materials Project"}, {"formula": "CsI", "space_group": "Pm-3m", "share_of_atoms": 0.2, "formation_energy_eV_per_atom": -1.802, "structure_is_from": "the Materials Project"}], "energy_above_that_mixture_meV_per_atom": 51}, "structure": {"cell": {"a": 5.186, "c": 36.552}, "sites": [["Cs", "2a", 0, 0, 0], ["Cs", "4e", 0, 0, 0.2], ["Cs", "4e", 0, 0, 0.3965], ["I", "2b", 0, 0, 0.5], ["Br", "4e", 0, 0, 0.1009], ["Br", "4e", 0, 0, 0.2985]], "relaxed_in": "r²SCAN+rVV10", "before_relaxation": {"source": "a calculated one from the Alexandria database", "space_group": "I4/mmm", "cell": {"a": 5.292, "c": 37.248}, "sites": [["Cs", "2a", 0, 0, 0], ["Cs", "4e", 0, 0, 0.2006], ["Cs", "4e", 0, 0, 0.3955], ["I", "2b", 0, 0, 0.5], ["Br", "4e", 0, 0, 0.1004], ["Br", "4e", 0, 0, 0.2988]]}}, "notes_on_the_results": {"notes": ["Another structure of this formula, one from Alexandria in space group Immm, lies 3 meV per atom below the crystal, which counts as a tie, and its volume is about 2% larger.", "No moments survive from a start with parallel spins.", "The band gap is direct, at Γ."], "on_the_method": {"known_error": "On compounds with a large volume per atom in our tests, it missed measured formation enthalpies by 0.06 eV per atom and volumes by 1.7% on average. Its competing phases and elements may have used any of our builds. Put on one zero, their energies agreed within 0.13 meV per atom in nine of ten, but about one magnetic run in fifty ended in another state."}}, "run_times": {"relaxation_and_ground_state": ["The learned potential PET-MAD, first guess at the structure, which DFT may not use (10 atoms): 17 s on 4 vCPUs (AMD EPYC).", "r²SCAN+rVV10 single point, 2 runs (10 atoms, 25 k-points): 13 s and 28 s (spin-polarised) on 4 vCPUs (Intel Xeon).", "r²SCAN+rVV10 relaxation (10 atoms, 25 k-points, 5 steps): 37 s on 4 vCPUs (Intel Xeon).", "r²SCAN+rVV10 relaxation (10 atoms, 81 k-points, 2 steps): 5 s on 16 vCPUs (AMD EPYC).", "r²SCAN+rVV10 single point with band energies (10 atoms, 25 k-points, bands at 29 k-points): 12 s on 16 vCPUs (Intel Xeon).", "r²SCAN+rVV10 single point with band energies (10 atoms, 25 k-points, bands at 3 k-points): 11 s on 4 vCPUs (Intel Xeon).", "r²SCAN+rVV10+SOC single point with band energies, 2 runs (10 atoms, 25 k-points): 10 s (bands at 8 k-points) and 14 s (with a search for the band edges over many further k-points) on 16 vCPUs (Intel Xeon).", "Together these used 18 vCPU-minutes."]}}